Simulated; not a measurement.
{"step": "SiH3CH3* → SiH2CH3* + H*", "face": "Ru(0001)", "about": "Part of a network of reactions for the thermal atomic layer deposition of Ru on itself. The slab was cut from the crystal at rev-vdW-DF2's lattice (a = 2.711, c = 4.276 Å), and is 6.4 Å thick, with its lowest 50% of atoms held. In rev-vdW-DF2's tests of this slab with Cl, CO and an adatom, a finer k-mesh than the energies' moved an energy of adsorption by up to 0.01 eV (0.5%), a wider cell (where the site was the same) by 0.01 eV (0.6%), and more held layers by 0.07 eV (3.3%), where the percentages are of those energies' mean size.", "method": "Plane-wave PAW DFT in our DFT code. rev-vdW-DF2 made the structures and vibrations, from starts that learned potentials proposed, and r²SCAN+rVV10, optB88-vdW and RPBE are single points on those structures. optB88-vdW is close kin to rev-vdW-DF2, so their agreement shows little, and RPBE has no dispersion, so it binds large fragments too weakly. A star marks what is adsorbed. Each fragment is alone in its cell on a clean face, where a film that grows is crowded and rough. Energies are electronic, with no zero-point energy unless they say so. The slab is Ru64, with its lowest 32 atoms held, in a cell of 1.02 nm² by 22.5 Å, with a dipole correction. Its k-mesh is 2×2 shifted for structures and 3×3 shifted for energies, which are extrapolated from a Gaussian smearing of 0.2 eV. Each energy had a search for lower electronic states. rev-vdW-DF2's also tested for a magnet, and the other methods have spin only where it found one. Wavenumbers are with the slab held still, so by the reduced mass the stretch of a bond to one of its atoms is too low, by up to about half where that atom is much the lighter. Reactants and products are each at their lowest found, and apart, from runs that aren't among those timed here. For a metal complex that any cycle doses, a whole silane, H2, O2, O3 and N2O, that is only among the forms in which it lands from the gas. Free molecules and solids were relaxed in rev-vdW-DF2 too, in cells and meshes of their own, and each method has one cutoff for them and the slab. Atoms count as bonded within 1.22 times the sum of their covalent radii plus 0.1 Å, and hollows of different stacking aren't told apart.", "search": "The learned potential PET-MAD began 18 scans and 40 guesses with the bonds half made, and refined the lowest, which it also tried at 24 other places. Another learned potential climbed from 32 copies of the lowest tops. DFT tried 2 of the lowest paths, and a lower one may exist. Moves between sites and conformers are taken to be faster than the step. One calculator jumped between all these structures, which is the likely cause of any warning on its trajectory's energy.", "known_errors": ["Against 15 barriers of small molecules on Ru, Rh, Ir and NiAl, derived from measurements (three are those of functionals that match molecular beams, one of them RPBE), the mean absolute error was 0.41 eV (46% of the mean size) in rev-vdW-DF2, 0.50 (55%) in r²SCAN+rVV10, 0.35 (39%) in optB88-vdW and 0.16 (18%) in RPBE. On average rev-vdW-DF2 put the 7 from the gas 0.56 eV (77%) too low, the 5 splittings on the surface 0.29 eV (31%) too low and the 3 recombinations 0.28 eV (22%) too high. In rev-vdW-DF2, 29 differences between them of over 0.2 eV (0.87 on average) were 58% off, and 86% had the right sign. So rev-vdW-DF2 missed our pass mark (0.2 eV and 25%, with differences under 50% off and 85% right in sign). RPBE met it. Trends between faces are barely tested. No measured case had a halogen, a precursor or a large ligand, or was on Mo or a silicide.", "A random 162 steps were searched again on PET-MAD alone, about three times as hard and from another seed. In rev-vdW-DF2 its top was over 0.1 eV lower (about 14% of a typical barrier) in 24, and that much higher in 11. Only 10 of the lower ones were converged saddles that lead to the products, and those were at most 0.5 eV lower.", "As a test of the program alone, VASP made r²SCAN+rVV10 single points on the same structures for 1099 steps of smaller fragments without spin. Its barriers differed from our DFT code's by a mean 0.004 eV (0.6% of their mean size), and by at most 0.03."], "outcome": "In DFT a rough band between a minimum of the reactants and one of the products showed no saddle above both, so the top is the highest minimum on it.", "top_above_the_free_molecule_eV": {"rev-vdW-DF2": -2.4, "r²SCAN+rVV10": -2.84, "optB88-vdW": -2.19, "RPBE": -1.42, "range": "1.42 eV, 64% of their mean size (0.65 eV without RPBE)", "signs": "agree"}, "rates": {"about": "By transition-state theory, at kT/h over the highest in free energy of the top and the two sides, with no tunnelling, diffusion or count of equivalent paths. Where two fragments meet, a constant is per site, and is to be multiplied by both coverages. The adsorbate's atoms vibrate harmonically on a rigid slab, with imaginary modes and those under 50 cm⁻¹ raised to that, which understates the entropy of what is loosely bound.", "°C": [200, 300, 400], "backward": {"rev-vdW-DF2_zero_point_change_to_the_top_eV": 0.01, "rev-vdW-DF2_prefactor_over_the_top_at_300_°C_per_s": "1.8e+13", "log10_rate_constant_per_s": {"rev-vdW-DF2": [2.5, 4.5, 5.8], "r²SCAN+rVV10": [2.0, 4.0, 5.5], "optB88-vdW": [3.2, 5.1, 6.4], "RPBE": [1.6, 3.7, 5.2], "range": [1.6, 1.4, 1.2], "range_without_RPBE": [1.2, 1.1, 0.9]}}}, "in_rev-vdW-DF2": {"apart": {"SiH2CH3*": "Si to 3 Ru; H to 1 Ru (×2)", "H*": "H to 3 Ru"}, "along_the_path": {"before": {"eV_against_the_top_on_the_structures_mesh": 0.0, "parting_Si5–H8_Å": 1.95, "bonded": "Si to 3 Ru; H to 1 Ru (×2)"}, "top": {"eV_against_the_top_on_the_structures_mesh": 0.0, "parting_Si5–H8_Å": 1.95, "bonded": "Si to 3 Ru; H to 1 Ru (×2)"}, "after": {"eV_against_the_top_on_the_structures_mesh": -0.17, "parting_Si5–H8_Å": 3.03, "bonded": "Si to 3 Ru; H to 1 Ru; H to 3 Ru"}}, "at_the_top": {"bonds_to_the_slab_Å": {"Si5–Ru(s)": [2.38, 2.39, 2.79], "H7–Ru(s)": [1.67], "H8–Ru(s)": [1.67]}, "own_bonds_Å": {"C1–H2": 1.13, "C1–H3": 1.1, "C1–H4": 1.1, "C1–Si5": 1.9, "Si5–H6": 1.5}, "bader_charge_e": 0.13, "bader_charges_e": {"C1": -0.73, "H2": -0.0, "H3": 0.04, "H4": 0.04, "Si5": 1.91, "H6": -0.64, "H7": -0.25, "H8": -0.24}, "work_function_eV": {"clean": 5.3, "with_it": 4.79}, "d_band_centre_of_the_bonded_atoms_when_clean_eV": -1.46, "largest_move_of_a_slab_atom_Å": 0.11, "wavenumbers_cm-1": "72 85 144 203 257 305 315 352 373 492 631 639 674 720 850 1276 1292 1398 1765 1772 2101 2576 2948 3020", "structure_Å": "C1 0.00 0.00 2.69; H2 0.80 -0.46 2.03; H3 0.56 0.73 3.30; H4 -0.35 -0.84 3.31; Si5 -1.53 0.88 1.96; H6 -2.30 1.32 3.16; H7 -0.83 2.65 1.68; H8 -2.72 -0.63 1.68; Ru(s) -1.12 2.29 0.08; Ru(s) 0.25 -0.15 0.06; Ru(s) -2.55 -0.17 0.08"}}, "notes": ["SiH3CH3* has no energy, as it relaxed to SiCH3* + 3 H*."], "doubts": ["Some of these results are doubtful; see the notes after them."], "notes_on_the_results": {"doubts": ["SiH2CH3* is 0.12 eV higher in rev-vdW-DF2 in the lowest pose found with no bond past the usual limit.", "On PET-MAD the molecule broke as it landed in 38 of 40 tries, so it probably also has a faster way to split than this one."]}, "run_times": ["a search for a fragment's poses with the learned potential PET-MAD (72 atoms): 305 s on 16 vCPUs (AMD EPYC).", "a search for a step's saddles with the learned potential PET-MAD (72 atoms): 572 s on 16 vCPUs (Intel Xeon).", "rev-vdW-DF2 search for a saddle and its ends in our DFT code, with the learned potential PET-MAD choosing the steps, 2 runs (72 atoms): 644 to 1,295 s each on 16 vCPUs (AMD EPYC, Intel Xeon).", "rev-vdW-DF2 relaxation of a slab in our DFT code (64 atoms): 29 s on 16 vCPUs (AMD EPYC).", "rev-vdW-DF2 single point on a slab in our DFT code, with a search for lower electronic states, 3 runs (64 to 72 atoms): 16 to 772 s each on 16 vCPUs (AMD EPYC, Intel Xeon).", "r²SCAN+rVV10 single point on a slab in our DFT code, with a search for lower electronic states, 2 runs (64 to 72 atoms): 130 to 180 s each on 16 vCPUs (AMD EPYC, Intel Xeon).", "optB88-vdW single point on a slab in our DFT code, with a search for lower electronic states, 2 runs (64 to 72 atoms): 32 to 42 s each on 16 vCPUs (AMD EPYC).", "RPBE single point on a slab in our DFT code, with a search for lower electronic states, 2 runs (64 to 72 atoms): 24 to 48 s each on 16 vCPUs (AMD EPYC, Intel Xeon).", "searches for saddles and their ends with a learned potential, and not DFT (72 atoms): 20 s on one shared H100.", "rev-vdW-DF2 force constants of an adsorbate by finite differences in our DFT code, 2 runs (72 atoms): 353 to 638 s each on 16 vCPUs (AMD EPYC, Intel Xeon)."]}